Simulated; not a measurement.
{"formula": "V3SbO9", "space_group": "Cc", "property": "effective masses", "method": {"name": "r²SCAN without spin–orbit coupling or phonons, as the bare bands' conductivity masses, averaged over each edge's carriers at 300 K", "program": "The DFT code and BoltzTraP2 26.3.1", "known_error": "We have no test on bands as narrow as its holes', whose masses depend strongly on the functional, and whose real carriers often hop as small polarons, while in our tests the electrons' masses of 12 semiconductors were 8% off HSE06's."}, "notes": ["A carrier's mass is the harmonic mean over directions.", "The distance to the next band is the least at one k-point, among the states within 0.1 eV of the edge.", "Coordinates of k are in the reciprocal axes of the conventional cell.", "The remaining notes are on the crystal's structure and ground state.", "In our tests on thirteen oxides of pentavalent V, the gap in r²SCAN was from 13% narrower than the measured one to 30% wider, and more often wider."], "caution": "Some of these results are doubtful; see the notes after them.", "values": {"electron_mass_mₑ": 2.0, "electron_masses_by_direction_mₑ": {"along b": 1.5, "along a": 1.9, "normal to the ab plane": 3.4}, "electron_density_of_states_mass_mₑ": 1.9, "effective_density_of_conduction_states_at_300_K_per_cm3": 6.7e+19, "conduction_bottom_at": "zone-boundary point k = (1, 0, 0)", "distance_to_the_next_conduction_band_eV": 0.15, "hole_mass_mₑ": 8.6, "hole_masses_by_direction_mₑ": {"at 6° from c": 5.1, "along b": 11, "at 6° from the normal to the bc plane": 16}, "hole_density_of_states_mass_mₑ": 11, "effective_density_of_valence_states_at_300_K_per_cm3": 9.1e+20, "valence_top_at": "near k = (0, 0.16, 0)", "distance_to_the_next_valence_band_eV": 0.0}, "structure": {"cell": {"a": 14.661, "b": 7.745, "c": 10.191, "beta": 130.83}, "sites": [["V", "4a", 0, 0.0581, 0], ["V", "4a", 0.0904, 0.4135, 0.9151], ["V", "4a", 0.3725, 0.1538, 0.5617], ["Sb", "4a", 0.2436, 0.2701, 0.7415], ["O", "4a", 0.0696, 0.2001, 0.9532], ["O", "4a", 0.085, 0.1163, 0.6088], ["O", "4a", 0.1227, 0.4495, 0.5726], ["O", "4a", 0.1984, 0.4144, 0.9106], ["O", "4a", 0.2599, 0.2063, 0.5642], ["O", "4a", 0.3139, 0.0893, 0.3719], ["O", "4a", 0.37, 0.4922, 0.8175], ["O", "4a", 0.4702, 0.3314, 0.6209], ["O", "4a", 0.4586, -0.0175, 0.7109]], "relaxed_in": "r²SCAN", "starting_structure": "a calculated one from the Alexandria database"}, "ground_state": {"method": "r²SCAN", "program": "dft", "energy_above_hull_meV_per_atom": 32, "magnetic_order": "none"}, "notes_on_the_results": {"notes": ["HSE06 puts the valence top at Γ, so the holes' masses may differ from these.", "The remaining notes are on the crystal's structure and ground state.", "The crystal's relaxation moved far from the starting structure."]}, "run_times": {"this_property": ["r²SCAN single point with band energies, 5 runs (26 atoms, 24 k-points): from 12 s (bands at 40 k-points) to 99 s (bands at 320 k-points) on 16 vCPUs (AMD EPYC), summing to 5.8 min.", "r²SCAN single point with band energies (26 atoms, 24 k-points, bands at 1 k-point): 17 s on 4 vCPUs (AMD EPYC).", "BoltzTraP2, band interpolation and Boltzmann transport (26 atoms, 5 bands, 509 irreducible k-points): 6 s on 4 vCPUs (AMD EPYC).", "Together these used 95 vCPU-minutes."]}}